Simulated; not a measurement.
{"material": "amorphous SiO₂/largely crystalline HfO₂ with an oxide layer of 50% Al and 50% Dy, at 3.6×10¹⁴ cations/cm²", "family": "thinner and thicker dipole layers between amorphous silica and largely crystalline hafnia", "design": {"dopant": "Al", "codopant": "Dy", "share": 50, "cations": 4}, "added_cations_1e14_per_cm2": {"Al": 1.81, "Dy": 1.81}, "method": "Learned potentials made this structure. NEP89 quenched the two films, and PET-MAD relaxed them, and then, with every mass set to 25 u, melted the middle of the stack at 5000 K, held it at 3200 K for 4.5 ps, cooled it to 1400 K in 9 ps and then to 100 K, and relaxed it. r²SCAN in our DFT code at 500 eV (PAW, Γ point, dipole correction) then relaxed it for up to 12 steps, towards 0.12 eV/Å. Atoms tagged 0 stayed where the potentials put them, and those tagged 2 moved as one body. The undoped stacks' and crystalline oxides' values were calculated beforehand in our DFT code, with the same PAW files. A threshold shift is the vacuum step of a blank, which is the same stack with a layer of HfO₂, less this stack's. The learned potential is poor for open 4f shells, so it melted Y in place of Dy, and only the DFT relaxation tells the two apart. There Dy is trivalent, with its 4f electrons held in the core, so their levels are left out of the gap. The blank's layer has as many cations as this one. What HSE06 adds to the blank is taken from a blank with eight. No cell was tested for whether bonds still join the silica to the hafnia.", "check_against_measurements": "At this dose the method failed its check. With La, Al and Y, mean shifts from the blank were 0.165 V off, where predicting no shift gives 0.166, though the three came out in the measured order. From the stack with no layer, which wasn't the check's zero, they were 0.05 V off. The measured values were interpolated or scaled from other doses, and the other elements and quantities are unchecked at this one. Measured with Al alone, in other stacks: +40 mV for each 10¹⁴/cm² (Suarez-Segovia et al., IEEE Electron Device Letters), and +0.12 V for 0.56 nm of its oxide (Zheng et al., IEEE Transactions on Electron Devices, 2022). Measured with Dy alone, in other stacks: about −0.25 V from a 1 nm cap, of which an unknown share reached the interface (Van Elshocht et al., Journal of Vacuum Science and Technology B 27, 209, 2009).", "limits": "There is no silicon channel, gate metal or fixed charge, and the layer was put at the interface by hand. The potentials have no explicit long-range electrostatics. PET-MAD's energies favour large dipoles more than r²SCAN's do, so it probably exaggerates differences between layers. The slab's free faces can set its gap. The melt's height is fixed by an assumed volume for each oxide, which the added thickness mostly repeats.", "note": "This is one small glass. Its step scatters from glass to glass by 0.6 to 1.2 V, depending on the layer, so only the mean of many is a prediction. A state's shares are as our DFT code divides it among the atoms, and another division would give other shares.", "caution": "Some of these results are doubtful; see the notes after them.", "zero_of_the_shifts": "The blank only adds HfO₂ to HfO₂, which should shift nothing, yet its vacuum step lies 0.21 ± 0.05 V from that of the stack with no layer, for an unknown cause. So the zero of these shifts is unsure by about that much, and those from the blank were mostly more negative than the measured ones. This layer's mean shift is negative from the blank and positive from the stack with no layer, so the calculation doesn't show which way it moves a threshold.", "threshold_shift_of_all_cells_V": {"mean": -0.112, "standard_error": 0.088, "cells": 124, "mean_from_the_stack_with_no_layer": 0.103}, "r2SCAN": {"vacuum_step_hafnia_less_silica_eV": -1.102, "slab_gap_eV": 3.818, "highest_filled_state_shares": {"O": 0.94, "Si": 0.03, "Hf": 0.01, "Al": 0.0, "Dy": 0.01}, "lowest_empty_state_shares": {"O": 0.46, "Si": 0.0, "Hf": 0.54, "Al": 0.0, "Dy": 0.0}, "threshold_shift_V": -0.087, "largest_force_left_eV_per_angstrom": 0.086, "dopants": {"Al": {"effective_coordination_number": 3.94, "oxygen_bond_angstrom": 1.783, "share_of_its_oxygens_on_Si": 0.71, "share_of_its_oxygens_on_Hf": 0.29}, "Dy": {"effective_coordination_number": 4.8, "oxygen_bond_angstrom": 2.251, "share_of_its_oxygens_on_Si": 0.64, "share_of_its_oxygens_on_Hf": 0.82}}, "Si_O_Si_bridges": 39, "oxygens_on_one_Si": 18, "O_O_bonds": 0}, "structure_from_the_learned_potentials": {"cell_angstrom": [10.5, 10.5, 28.0], "elements": "O O Si O O O O O O O Si O O O Si Si O O Si Si O O Si Si O O Si O Si Si O Si Si Si Si Si O Si Si O Si O Si O O O O O Si O O O O O O Si O O O O O O O Si O O Si O O O O O O Hf Hf Hf O O O Hf O O O O O Hf O O O Hf Hf Hf O O O Hf O O O O O Hf O O O O O O O Hf O O O O Hf O Hf O O Hf Hf O O O Hf O O O O O Hf O Hf Hf Hf Hf O Hf O O O Hf O Hf Al Al O Dy Dy O O O O O", "tags": "1010001011010010111101101000001110001111111110101111000010000010000101112211222121112211111212222121121221212212111112122111222222211112111222211111111111", "positions_angstrom": [[10.432, 6.986, 14.52], [10.096, 2.97, 6.291], [1.029, 10.206, 11.472], [10.276, 7.886, 8.414], [8.275, 9.634, 7.771], [0.673, 5.413, 7.533], [8.401, 4.973, 10.553], [6.567, 9.819, 5.626], [1.205, 6.32, 9.971], [7.104, 9.412, 12.047], [7.968, 6.648, 6.64], [2.869, 8.343, 14.432], [10.433, 0.871, 7.836], [6.603, 4.826, 8.632], [9.021, 7.707, 14.067], [10.237, 1.318, 6.281], [4.982, 3.558, 13.507], [8.422, 1.033, 13.188], [7.014, 0.262, 12.953], [1.546, 5.068, 10.947], [8.426, 7.992, 5.784], [3.921, 2.252, 11.428], [5.362, 2.981, 12.091], [3.906, 7.888, 8.19], [2.692, 10.301, 11.48], [9.047, 0.356, 5.657], [1.273, 0.52, 8.667], [5.052, 3.951, 6.811], [8.095, 9.594, 6.158], [8.754, 8.41, 8.723], [5.983, 4.072, 11.085], [7.606, 7.978, 11.444], [3.18, 2.717, 9.948], [2.573, 0.771, 6.127], [4.541, 2.48, 7.261], [5.128, 10.182, 6.291], [8.562, 8.569, 10.285], [9.604, 1.987, 12.523], [3.636, 7.023, 13.73], [2.382, 3.317, 15.112], [6.846, 5.225, 10.233], [8.077, 7.235, 15.304], [10.158, 2.114, 18.073], [2.827, 4.253, 10.245], [1.585, 5.388, 12.486], [2.347, 10.496, 7.562], [5.995, 1.44, 12.298], [4.578, 6.407, 8.041], [9.417, 3.741, 10.286], [0.38, 3.959, 10.845], [6.627, 6.782, 10.82], [8.869, 2.455, 11.105], [7.896, 7.128, 8.209], [5.435, 1.147, 6.973], [3.135, 2.264, 6.465], [9.962, 4.317, 7.253], [8.431, 7.266, 12.647], [4.354, 2.448, 8.868], [2.32, 7.533, 7.951], [6.473, 6.124, 6.283], [8.878, 5.3, 6.53], [1.109, 0.936, 5.446], [4.077, 8.504, 9.677], [0.96, 6.769, 8.427], [9.624, 3.639, 8.7], [4.681, 8.892, 7.176], [5.628, 5.337, 7.434], [1.936, 1.801, 9.479], [3.78, 10.468, 5.367], [0.719, 9.002, 12.47], [0.374, 1.066, 12.043], [0.776, 10.031, 9.861], [5.741, 5.66, 20.622], [6.996, 2.158, 22.204], [8.096, 3.914, 16.844], [4.298, 4.093, 15.307], [8.464, 5.662, 20.809], [5.742, 2.158, 20.621], [5.704, 0.409, 22.578], [4.081, 9.104, 18.106], [5.702, 7.415, 22.578], [7.331, 6.138, 17.602], [6.598, 1.004, 17.32], [9.836, 0.636, 18.843], [0.449, 3.91, 22.57], [9.58, 7.41, 21.096], [9.542, 5.027, 16.124], [10.262, 7.337, 18.886], [4.682, 9.617, 12.636], [2.439, 1.501, 15.966], [0.903, 9.101, 14.527], [6.998, 9.157, 22.204], [0.598, 8.536, 16.486], [3.216, 2.161, 20.818], [5.744, 9.155, 20.62], [9.579, 3.91, 21.096], [0.45, 0.41, 22.571], [5.181, 7.414, 14.262], [8.466, 9.159, 20.81], [3.452, 10.164, 16.491], [3.225, 5.671, 14.486], [4.328, 7.413, 21.108], [8.886, 8.924, 17.426], [8.146, 7.408, 22.626], [2.891, 3.91, 22.63], [2.128, 8.501, 18.478], [5.703, 3.912, 22.579], [5.415, 8.494, 16.626], [8.143, 3.91, 22.622], [1.741, 9.159, 22.203], [4.678, 5.601, 16.757], [0.449, 7.41, 22.571], [1.168, 1.878, 17.506], [9.099, 2.076, 16.73], [5.602, 5.413, 18.575], [4.329, 3.942, 19.042], [5.372, 2.088, 18.333], [0.492, 5.654, 20.614], [4.272, 2.53, 16.662], [1.742, 5.658, 22.202], [6.998, 5.66, 22.203], [9.633, 3.519, 18.716], [4.365, 0.374, 18.981], [3.671, 0.836, 14.22], [9.579, 0.411, 21.098], [3.214, 9.163, 20.818], [2.89, 0.411, 22.633], [3.215, 5.662, 20.816], [0.489, 2.158, 20.616], [8.145, 0.409, 22.625], [4.33, 0.411, 21.109], [6.736, 3.684, 18.324], [9.764, 6.922, 16.779], [0.146, 9.309, 18.346], [4.61, 9.536, 14.852], [4.33, 3.912, 21.106], [9.28, 9.265, 14.398], [6.25, 6.626, 15.877], [4.234, 7.15, 18.969], [0.491, 9.155, 20.616], [8.462, 2.159, 20.809], [1.743, 2.16, 22.202], [2.888, 7.41, 22.631], [1.766, 6.546, 18.901], [3.886, 0.693, 12.495], [3.784, 8.711, 11.359], [6.625, 4.534, 15.526], [8.111, 0.068, 16.17], [0.816, 4.72, 14.345], [1.197, 5.963, 17.235], [3.55, 7.188, 12.146], [6.51, 10.366, 14.473], [10.042, 3.143, 13.523], [1.033, 0.445, 15.04]]}, "structure_after_r2SCAN": {"cell_angstrom": [10.5, 10.5, 28.0], "elements": "O O Si O O O O O O O Si O O O Si Si O O Si Si O O Si Si O O Si O Si Si O Si Si Si Si Si O Si Si O Si O Si O O O O O Si O O O O O O Si O O O O O O O Si O O Si O O O O O O Hf Hf Hf O O O Hf O O O O O Hf O O O Hf Hf Hf O O O Hf O O O O O Hf O O O O O O O Hf O O O O Hf O Hf O O Hf Hf O O O Hf O O O O O Hf O Hf Hf Hf Hf O Hf O O O Hf O Hf Al Al O Dy Dy O O O O O", "tags": "1010001011010010111101101000001110001111111110101111000010000010000101112211222121112211111212222121121221212212111112122111222222211112111222211111111111", "positions_angstrom": [[10.44, 6.821, 14.407], [10.096, 2.97, 6.291], [1.052, 10.11, 11.423], [10.276, 7.886, 8.414], [8.275, 9.634, 7.771], [0.673, 5.413, 7.533], [8.398, 4.91, 10.573], [6.567, 9.819, 5.626], [1.196, 6.292, 9.962], [7.092, 9.289, 12.026], [7.968, 6.648, 6.64], [2.888, 8.122, 14.306], [10.433, 0.871, 7.836], [6.603, 4.826, 8.632], [9.045, 7.549, 13.942], [10.237, 1.318, 6.281], [5.042, 3.39, 13.438], [8.407, 0.941, 13.137], [7.023, 0.137, 12.912], [1.537, 5.044, 10.942], [8.426, 7.992, 5.784], [3.929, 2.163, 11.382], [5.389, 2.845, 12.012], [3.906, 7.888, 8.19], [2.71, 10.215, 11.445], [9.047, 0.356, 5.657], [1.273, 0.52, 8.667], [5.052, 3.951, 6.811], [8.095, 9.594, 6.158], [8.754, 8.41, 8.723], [6.006, 3.958, 11.034], [7.599, 7.884, 11.392], [3.175, 2.694, 9.945], [2.573, 0.771, 6.127], [4.541, 2.48, 7.261], [5.128, 10.182, 6.291], [8.561, 8.542, 10.28], [9.604, 1.878, 12.473], [3.654, 6.808, 13.596], [2.394, 3.118, 15.017], [6.849, 5.155, 10.228], [8.086, 7.075, 15.161], [10.167, 1.886, 17.915], [2.832, 4.225, 10.27], [1.555, 5.364, 12.478], [2.347, 10.496, 7.562], [5.966, 1.269, 12.217], [4.578, 6.407, 8.041], [9.426, 3.693, 10.285], [0.389, 3.914, 10.835], [6.602, 6.711, 10.775], [8.888, 2.377, 11.06], [7.896, 7.128, 8.209], [5.435, 1.147, 6.973], [3.135, 2.264, 6.465], [9.962, 4.317, 7.253], [8.454, 7.116, 12.527], [4.354, 2.448, 8.868], [2.32, 7.533, 7.951], [6.473, 6.124, 6.283], [8.878, 5.3, 6.53], [1.109, 0.936, 5.446], [4.1, 8.507, 9.657], [0.96, 6.769, 8.427], [9.624, 3.639, 8.7], [4.681, 8.892, 7.176], [5.628, 5.337, 7.434], [1.922, 1.794, 9.482], [3.78, 10.468, 5.367], [0.762, 8.848, 12.35], [0.356, 0.939, 12.004], [0.797, 9.982, 9.814], [5.734, 5.412, 20.436], [6.988, 1.91, 22.017], [8.12, 3.713, 16.686], [4.3, 3.874, 15.214], [8.457, 5.415, 20.622], [5.734, 1.911, 20.435], [5.696, 0.162, 22.392], [4.094, 8.868, 17.96], [5.695, 7.167, 22.391], [7.352, 5.924, 17.445], [6.646, 0.769, 17.212], [9.809, 0.404, 18.654], [0.442, 3.663, 22.383], [9.573, 7.163, 20.91], [9.556, 4.844, 15.989], [10.3, 7.093, 18.7], [4.681, 9.449, 12.577], [2.469, 1.288, 15.84], [0.943, 8.916, 14.407], [6.991, 8.909, 22.017], [0.616, 8.362, 16.347], [3.209, 1.914, 20.631], [5.737, 8.908, 20.433], [9.571, 3.663, 20.909], [0.442, 0.162, 22.384], [5.205, 7.205, 14.114], [8.458, 8.912, 20.623], [3.444, 9.925, 16.366], [3.271, 5.457, 14.361], [4.321, 7.166, 20.921], [8.903, 8.686, 17.292], [8.138, 7.161, 22.44], [2.883, 3.663, 22.443], [2.139, 8.266, 18.312], [5.695, 3.665, 22.392], [5.43, 8.268, 16.487], [8.136, 3.663, 22.435], [1.734, 8.912, 22.017], [4.712, 5.384, 16.599], [0.441, 7.163, 22.384], [1.184, 1.625, 17.383], [9.134, 1.872, 16.557], [5.625, 5.175, 18.403], [4.34, 3.714, 18.862], [5.403, 1.852, 18.189], [0.485, 5.407, 20.427], [4.306, 2.28, 16.524], [1.735, 5.411, 22.016], [6.99, 5.413, 22.016], [9.646, 3.288, 18.562], [4.362, 0.147, 18.811], [3.733, 0.675, 14.147], [9.572, 0.164, 20.911], [3.206, 8.915, 20.631], [2.882, 0.164, 22.446], [3.207, 5.414, 20.63], [0.481, 1.911, 20.429], [8.138, 0.162, 22.438], [4.323, 0.164, 20.922], [6.753, 3.459, 18.155], [9.759, 6.748, 16.626], [0.174, 9.082, 18.2], [4.625, 9.332, 14.748], [4.323, 3.665, 20.92], [9.311, 9.105, 14.26], [6.278, 6.416, 15.71], [4.216, 6.894, 18.792], [0.484, 8.908, 20.429], [8.455, 1.912, 20.623], [1.736, 1.912, 22.015], [2.881, 7.163, 22.444], [1.797, 6.296, 18.696], [3.954, 0.563, 12.424], [3.757, 8.586, 11.325], [6.671, 4.336, 15.375], [8.168, -0.137, 16.062], [0.844, 4.568, 14.319], [1.256, 5.76, 17.01], [3.581, 7.011, 12.012], [6.525, 10.214, 14.416], [10.054, 3.028, 13.469], [1.078, 0.267, 14.863]]}, "notes_on_the_results": {"known_limit": "Where our DFT code holds a lanthanide's 4f shell in the core, it uses pslibrary's PAW files with an added f projector. That projector was set by agreement with VASP, so a repeat in VASP isn't wholly independent. "}, "run_times": ["melt and quench of 2 cells with the learned potential PET-MAD, 64 runs (154 atoms): 1,965 to 4,939 s each on 4 vCPUs (AMD EPYC, Intel Xeon).", "r²SCAN relaxation in our DFT code, 126 runs (154 atoms): 100 to 594 s each on 16 vCPUs (AMD EPYC, Intel Xeon).", "HSE06 single point in our DFT code, 4 runs (154 atoms): 413 to 609 s each on 16 vCPUs (AMD EPYC)."]}